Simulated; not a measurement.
{"property": "core-level binding energies and their shifts (XPS)", "surface": "bare Re(0001)", "species": "The face's own top atoms, with nothing added.", "structure_from": "r²SCAN+rVV10 in our DFT code relaxed it.", "series": ["Core levels of the close-packed faces of bare metals, changing the metal"], "slab": "The slab was cut from the bulk crystal, with 4 atomic layers. The lowest 2 are held at the bulk's places. Here its cell has 64 Re in all, on 1.05 nm².", "definition": "A binding energy is the energy that takes one electron out of that atom's core shell, with the other electrons relaxed and the nuclei held, as in the main line of an X-ray photoelectron spectrum (XPS). It counts from the Fermi level. For a shift from a gas, the clean face's work function is added. A shift is this line less the other, so that a positive one is a higher binding energy. Its initial-state part is the change in the depth of the shell's Kohn–Sham level without a hole, and its final-state part is the rest, which is negative where the hole is better screened. Satellites, multiplets and vibrations are left out.", "method": "Plane-wave PAW DFT in VASP 6.6.1, in r²SCAN, RPBE and PBEsol, all on that one structure, with a cutoff of 450 eV, real-space projectors, Gaussian smearing of 0.15 eV, a Γ-centred 3×3 mesh, and the Coulomb kernel cut off across the vacuum. The PAW file is Re. Each energy is the difference of two self-consistent total energies, with and without the hole (ΔSCF). The hole is spherical and has no spin, and the rest of the core is frozen. The runs have no spin. The electron goes to the Fermi level. Our own classical correction, for a charge and its mirror image with the calculated dipole, takes out the repulsion of the hole's periodic images. Charges are Bader's, from critic2, and count the hole's own. They're only a rough guide to a shift, since a hole makes its atom's basin swell, and the border between two atoms of one element moves easily. A bond here is a distance within about 0.4 Å of the sum of two covalent radii.", "scale": "The calculation gives only differences, so each functional is made to match one measured line of each element, which no shift depends on: Re 4f7/2 at 40.46 eV from the Fermi level in rhenium (as given by NIST Technical Note 1289).", "known_errors": "Our lab check was on faces of metals, clean and with atoms or small molecules. r²SCAN missed 19 measured shifts of the substrate's own top atoms by 0.07 eV on average, or 20% of their mean size (RPBE by 0.06 eV and PBEsol by 0.06 eV), and by 0.1 at most, and had the right sign in 15 of the 15 of 0.2 eV or more. It missed 34 binding energies by 0.20 eV on average, or 0.05% (RPBE by 0.26 eV and PBEsol by 0.27 eV), and by 0.7 at most. In a change of those from one species or surface to another it missed by 0.29 eV, or 23% of the changes' mean size. That met our own marks. No all-electron calculation has tested the frozen core of Re. In tests on Al, Cu or Ru, a line moved by 0.02 eV on average and 0.07 at most with the holes twice as far apart, at the same coverage (6 holes, in PBEsol); by 0.01 eV on average and 0.02 at most with a finer k-mesh (6 holes, in PBEsol); by 0.04 eV on average and 0.14 at most with a cutoff of 600 eV and exact projectors (6 holes, in r²SCAN). At the top of a tall species the holes' distance moved one by 0.11 eV. No thicker slab of a metal was tested. A line also depends on its structure: bonds 0.02 Å shorter moved one molecule's Hf 4f by 0.22 eV.", "substrate": {"about": "Its own lines are of a hole in a supercell of 96 atoms of the bulk crystal, at the slab's calculated lattice. The scales' crystals have lattices of their own, so even a pure metal's line can differ a little from the one that sets its scale.", "binding_energy_eV": {"Re 4f7/2": {"r²SCAN": 40.44, "RPBE": 40.44, "PBEsol": 40.44}}, "clean_face's_work_function_eV": {"r²SCAN": 5.02, "RPBE": 4.82, "PBEsol": 5.09}}, "lines": [{"line": "Re 4f7/2", "atom": "Re1", "which_is": "Re bonded to 9 Re", "atoms_like_it_with_itself": 16, "bond_lengths_ang": {"Re": "2.63 to 2.75"}, "height_over_the_clean_face's_outermost_heavy_atom_ang": 0.0, "binding_energy_eV": {"r²SCAN": 40.2, "RPBE": 40.2, "PBEsol": 40.22}, "shifts": [{"from": "the substrate's own line", "eV": {"r²SCAN": -0.24, "RPBE": -0.24, "PBEsol": -0.22}, "initial-state_part_in_r²SCAN_eV": -0.19, "final-state_part_in_r²SCAN_eV": -0.05}], "in_r²SCAN": {"bader_charge_without_and_with_the_hole_e": [-0.07, -0.53], "correction_for_the_hole's_images_already_included_eV": 0.0}}, {"line": "Re 4f7/2", "atom": "Re2", "which_is": "Re bonded to 12 Re", "atoms_like_it_with_itself": 16, "bond_lengths_ang": {"Re": "2.62 to 2.79"}, "height_over_the_clean_face's_outermost_heavy_atom_ang": -2.1, "binding_energy_eV": {"r²SCAN": 40.33, "RPBE": 40.34, "PBEsol": 40.34}, "shifts": [{"from": "the substrate's own line", "eV": {"r²SCAN": -0.12, "RPBE": -0.1, "PBEsol": -0.1}, "initial-state_part_in_r²SCAN_eV": -0.13, "final-state_part_in_r²SCAN_eV": 0.01}], "in_r²SCAN": {"bader_charge_without_and_with_the_hole_e": [0.08, -0.45], "correction_for_the_hole's_images_already_included_eV": 0.0}}], "agreement_of_the_functionals": {"shifts_whose_sign_they_agree_on": 1, "shifts_whose_sign_they_disagree_on": 0, "other_shifts_within_0.1_eV_of_zero_in_one_or_more": 1, "their_mean_span": "0.02 eV, or 11% of the shifts' mean size"}, "structure": {"about": "In Å, with z along the outward normal. The atoms with lines are numbered, and the slab's nearest atoms follow.", "cell_ang": [[11.006, 0.0, 0.0], [-5.503, 9.532, 0.0], [0.0, 0.0, 17.0]], "atoms": ["Re1 0.00 0.00 0.00", "Re2 -1.38 0.79 -2.09", "Re -1.38 2.38 0.00", "Re 0.00 -1.59 -2.09", "Re 1.38 0.79 -2.09", "Re -2.75 0.00 0.00", "Re -4.13 0.79 -2.09", "Re -2.75 -1.59 -2.09", "Re -2.75 3.18 -2.09", "Re 0.00 3.18 -2.09", "Re -1.37 -2.38 0.00", "Re 1.38 -2.38 0.00", "Re 2.75 0.00 0.00", "Re 1.38 2.38 0.00", "Re -2.75 0.00 -4.38", "Re 0.00 0.00 -4.38", "Re -1.38 2.38 -4.38"]}, "run_times": ["the ground state of a slab in VASP, in PBEsol and then RPBE and then r²SCAN (64 atoms): 2,071 s on 16 vCPUs (AMD EPYC).", "a core hole of a slab in VASP, in PBEsol and then RPBE and then r²SCAN, 2 runs (64 atoms): 1,630 to 8,320 s each on 16 vCPUs (Intel Xeon).", "the ground state of a crystal in VASP, in PBEsol and then RPBE and then r²SCAN (96 atoms): 6,107 s on 16 vCPUs (Intel Xeon).", "a core hole of a crystal in VASP, in PBEsol and then RPBE and then r²SCAN (96 atoms): 5,853 s on 16 vCPUs (AMD EPYC)."]}